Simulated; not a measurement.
{"formula": "LaHfRh2", "space_group": "Cmcm", "property": "relaxed structure and formation energy", "method": {"name": "r²SCAN", "program": "dft", "known_error": "On alloys and other crystals with few anions or none in our tests, it missed measured formation enthalpies by 0.05 eV per atom and volumes by 1.5% on average. Its competing phases and elements may have used any of our builds. Put on one zero, their energies agreed within 0.13 meV per atom in nine of ten, but about one magnetic run in fifty ended in another state."}, "notes": ["A learned potential took the relaxation's first steps, and DFT finished it. No distortion of lower symmetry was looked for, except any that an order of spins or orbitals brings, so the crystal may be unstable against one.", "The values with spin–orbit coupling rest on a further run, with no atom moved. All the others leave it out.", "The hull is built from a list of measured and predicted phases of these elements, in the same method. Most of those were relaxed by a learned potential and then loosely by DFT, which in a few left the potential's cell as it was.", "In our tests the cohesive energies of 22 transition metals missed by 0.4 eV per atom on average, and a compound carries its elements' errors in proportion.", "The states at the Fermi level are averaged over about 0.1 eV.", "A label such as Rh1 counts that element's sites, in the structure's order.", "The formation energy is relative to double hcp La, hcp Hf and fcc Rh.", "Our list of phases has no other structure of this formula, so none was compared."], "values": {"formation_energy_eV_per_atom": -0.829, "energy_above_hull_meV_per_atom": 50, "cohesive_energy_eV_per_atom": 6.12, "band_gap_eV": 0.0, "states_at_fermi_level_per_eV_per_atom": 0.58, "unenhanced_sommerfeld_coefficient_mJ_per_K2_per_mol_of_atoms": 1.37, "density_g_per_cm3": 10.55, "volume_Å3_per_atom": 20.58, "magnetic_order": "none", "formation_energy_with_spin_orbit_eV_per_atom": -0.831, "band_gap_with_spin_orbit_eV": 0.0, "states_at_fermi_level_with_spin_orbit_per_eV_per_atom": 0.59, "dimensions_of_bonding": 3, "is_polar": false, "nearest_neighbours_Å": {"Hf–Rh": 2.69, "La–Rh": 2.93}, "neighbours": {"La": "7 Rh (4 at 2.93, 2 at 3.32 and 1 at 3.41 Å), 6 La (2 at 3.51 and 4 at 3.96 Å) and 2 Hf at 3.52 Å", "Hf": "8 Rh (2 at 2.69, 2 at 2.77 and 4 at 2.86 Å), 4 Hf (2 at 3.19 and 2 at 3.51 Å) and 2 La at 3.52 Å", "Rh1": "2 Hf at 2.69 Å, 5 La (4 at 2.93 and 1 at 3.41 Å) and 2 Rh at 3.12 Å", "Rh2": "6 Hf (2 at 2.77 and 4 at 2.86 Å), 4 Rh (2 at 3.03 and 2 at 3.12 Å) and 2 La at 3.32 Å"}, "lowest_mixture_of_other_formulas": [{"formula": "HfRh", "space_group": "Cmcm", "share_of_atoms": 0.5, "formation_energy_eV_per_atom": -0.946, "structure_is_by_analogy": true}, {"formula": "LaRh", "space_group": "P6_3/mmc", "share_of_atoms": 0.5, "formation_energy_eV_per_atom": -0.812, "structure_is_from": "Alexandria"}], "energy_above_that_mixture_meV_per_atom": 50}, "structure": {"cell": {"a": 3.506, "b": 20.833, "c": 4.508}, "sites": [["La", "4c", 0, 0.1841, 0.25], ["Hf", "4c", 0, 0.9457, 0.25], ["Rh", "4c", 0, 0.3476, 0.25], ["Rh", "4c", 0, 0.5486, 0.25]], "relaxed_in": "r²SCAN", "before_relaxation": {"source": "a guess, made by putting other elements into another crystal's structure, and relaxing or resizing it with learned potentials", "space_group": "Cmcm", "cell": {"a": 3.408, "b": 20.926, "c": 4.525}, "sites": [["La", "4c", 0, 0.1855, 0.25], ["Hf", "4c", 0, 0.9442, 0.25], ["Rh", "4c", 0, 0.3452, 0.25], ["Rh", "4c", 0, 0.5494, 0.25]]}}, "notes_on_the_results": {"notes": ["The relaxed crystal is itself among the listed phases, one built by analogy with a form of HfZrRh₂.", "No lower state came from starting with parallel or opposed spins."]}, "run_times": {"relaxation_and_ground_state": ["The learned potential PET-MAD, first guess at the structure, which DFT may not use (8 atoms): 9 s on 4 vCPUs (Intel Xeon).", "r²SCAN single point, 8 runs (8 atoms): from 22 s (200 k-points, light settings) to 45 s (540 k-points) on 4 vCPUs (Intel Xeon), summing to 4.3 min.", "r²SCAN single point, 4 runs (16 atoms, spin-polarised, light settings): from 20 s (100 k-points) to 50 s (144 k-points) on 16 vCPUs (Intel Xeon), summing to 2.0 min.", "r²SCAN relaxation (8 atoms, 336 k-points, 6 steps): 19 s on 16 vCPUs (Intel Xeon).", "r²SCAN single point with band energies (8 atoms, 384 k-points, bands at 239 k-points): 23 s on 16 vCPUs (Intel Xeon).", "r²SCAN single point with density of states (8 atoms, 189 k-points, 1,512-point k-mesh for the density of states): 5 s on 16 vCPUs (AMD EPYC).", "r²SCAN+SOC single point with density of states (8 atoms, 189 k-points, 1,512-point k-mesh for the density of states): 64 s on 16 vCPUs (Intel Xeon).", "Together these used 80 vCPU-minutes."]}}